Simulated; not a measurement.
{"formula": "C3H11AlOSi", "space_group": "C2/c", "property": "band gap", "method": {"name": "HSE06, without phonons or spin–orbit coupling, but for the values that name the coupling", "program": "dft"}, "notes": ["HSE06's band edges were sought on its k-mesh, at points where the ground state's bands lie at or near their edges, and where its own levels pointed to a narrower gap. So a place that symmetry doesn't fix is usually taken from those bands, and is only rough.", "Coordinates of k are in the reciprocal axes of the conventional cell."], "values": {"band_gap_eV": 6.61, "gap_type": "indirect, but nearly direct", "valence_top_at": "near k = (0.22, 0, 0.13)", "conduction_bottom_at": "Γ", "least_direct_gap_eV": 6.62, "least_direct_gap_at": "Γ", "band_gap_with_spin_orbit_eV": 6.61}, "structure": {"cell": {"a": 19.071, "b": 7.558, "c": 9.619, "beta": 99.14}, "sites": [["Al", "8f", 0.0052, 0.1253, 0.1105], ["H", "8f", 0.0331, 0.3202, 0.0927], ["H", "8f", 0.0587, 0.1064, 0.291], ["H", "8f", 0.0707, 0.3642, 0.7894], ["H", "8f", 0.1038, 0.1744, 0.8856], ["H", "8f", 0.1127, 0.4463, 0.5078], ["H", "8f", 0.1621, 0.3438, 0.8519], ["H", "8f", 0.155, 0.2901, 0.4124], ["H", "8f", 0.1842, 0.1157, 0.2344], ["H", "8f", 0.2035, 0.3969, 0.5605], ["H", "8f", 0.207, 0.0682, 0.0674], ["H", "8f", 0.249, 0.0472, 0.7174], ["Si", "8f", 0.1288, 0.1655, 0.639], ["C", "8f", 0.1147, 0.2699, 0.8068], ["C", "8f", 0.1519, 0.3397, 0.5178], ["C", "8f", 0.1985, -0.0094, 0.6672], ["O", "8f", 0.0529, 0.0689, 0.5619]], "relaxed_in": "r²SCAN+rVV10", "starting_structure": "a measured one from the Crystallography Open Database"}, "ground_state": {"method": "r²SCAN+rVV10", "program": "dft", "energy_above_hull_meV_per_atom": 81, "band_gap_eV": 5.72, "magnetic_order": "none"}, "notes_on_the_results": {"notes": ["At their nearest, the two edges' k-points lie 0.12 Å⁻¹ apart.", "Spin–orbit coupling doesn't change the gap in r²SCAN on this structure, and so is taken not to change HSE06's.", "The remaining notes are on the crystal's structure and ground state.", "Its volume ends 7% smaller than in the measured structure from which it began. The calculation leaves out thermal and zero-point expansion."], "on_the_method": {"known_error": "In our tests on 19 crystals other than halides to which it gave over 6 eV, HSE06 missed the measured gap, mostly an edge of absorption, by 0.65 eV on average, and was usually too narrow."}}, "run_times": {"this_property": ["HSE06 single point with band energies (68 atoms, 9 k-points, bands at 6 k-points): 42 s on 16 vCPUs (AMD EPYC).", "r²SCAN single point, 2 runs (68 atoms): 8 s (15 k-points) and 16 s (64 k-points) on 16 vCPUs (AMD EPYC).", "r²SCAN single point with band energies, 2 runs (68 atoms, 15 k-points): 11 s (bands at 15 k-points) and 22 s (bands at 52 k-points) on 16 vCPUs (AMD EPYC).", "r²SCAN+SOC single point with band energies (68 atoms, 15 k-points, with a search for the band edges over many further k-points): 30 s on 16 vCPUs (AMD EPYC).", "Together these used 34 vCPU-minutes.", "Of these, the runs added for a study of the band edges with spin–orbit coupling (methods run: r²SCAN, r²SCAN+SOC) used 23 vCPU-minutes.", "A calculation may also rest on runs that weren't added for it."]}}